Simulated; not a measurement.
{"formula": "Ca2PdSi", "space_group": "R3m", "property": "band gap", "method": {"name": "HSE06, without phonons or spin–orbit coupling", "program": "dft", "known_error": "In our tests HSE06 closed several narrow gaps, of up to 0.3 eV, and an optical one of 0.75 eV. A zero can also be false where the real crystal has a lower symmetry."}, "values": {"band_gap_eV": 0.0}, "structure": {"cell": {"a": 4.191, "c": 22.468}, "sites": [["Ca", "3a", 0, 0, 0], ["Ca", "3a", 0, 0, 0.1691], ["Pd", "3a", 0, 0, 0.4174], ["Si", "3a", 0, 0, 0.7516]], "relaxed_in": "r²SCAN+rVV10", "starting_structure": "a guess, made by putting other elements into a known structure and scaling its cell"}, "ground_state": {"method": "r²SCAN+rVV10", "program": "dft", "energy_above_hull_meV_per_atom": 101, "band_gap_eV": 0.0, "magnetic_order": "none"}, "notes_on_the_results": {"notes": ["The remaining notes are on the crystal's structure and ground state.", "Another structure of this formula, one from Alexandria in space group P2_1/m, lies 39 meV per atom below the crystal."]}, "run_times": {"this_property": ["HSE06 single point with band energies (4 atoms, 196 k-points, bands at 8 k-points): 42 s on 16 vCPUs (Intel Xeon)."]}}